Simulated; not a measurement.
{"formula": "YNi2Ge2", "space_group": "P4/nmm", "property": "electric field gradients and quadrupole couplings", "method": {"name": "r²SCAN", "program": "our DFT code", "known_error": "In our tests on 74 crystals, 83 quadrupole couplings of various elements lay typically 10% from the measured ones, and within 25% four times in five, though small ones can be far off."}, "notes": ["The gradients are for atoms at rest. Vzz is the tensor's principal value of largest size. A coupling is the size of eQVzz/h, for the isotope's tabulated quadrupole moment Q (Stone, IAEA, INDC(NDS)-0833, 2021). A site's number counts its element's sites in the structure's order."], "caution": "Some of these results are doubtful; see the notes after them.", "values": {"sites": {"Y": {"Vzz_1e21_V_per_m2": 2.18, "asymmetry": 0.0}, "Ni1": {"Vzz_1e21_V_per_m2": -0.03}, "Ni2": {"Vzz_1e21_V_per_m2": -1.5, "asymmetry": 0.0, "isotope": "61Ni", "quadrupole_coupling_size_MHz": 5.89, "highest_NQR_line_MHz": 2.94}, "Ge1": {"Vzz_1e21_V_per_m2": -8.66, "asymmetry": 0.0, "Vzz_axis": "along c", "isotope": "73Ge", "quadrupole_coupling_size_MHz": 41.1, "highest_NQR_line_MHz": 6.84}, "Ge2": {"Vzz_1e21_V_per_m2": 0.46, "asymmetry": 0.0, "Vzz_axis": "along c (towards a neighbouring Ni)", "isotope": "73Ge", "quadrupole_coupling_size_MHz": 2.19, "highest_NQR_line_MHz": 0.365}}}, "structure": {"origin_choice": 2, "cell": {"a": 4.047, "c": 9.609}, "sites": [["Y", "2c", 0.25, 0.25, 0.2484], ["Ni", "2a", 0.75, 0.25, 0], ["Ni", "2c", 0.25, 0.25, 0.6261], ["Ge", "2b", 0.75, 0.25, 0.5], ["Ge", "2c", 0.25, 0.25, 0.8699]], "relaxed_in": "r²SCAN", "starting_structure": "a calculated one from the Alexandria database"}, "ground_state": {"method": "r²SCAN", "program": "our DFT code", "energy_above_hull_meV_per_atom": 6, "magnetic_order": "none"}, "notes_on_the_results": {"notes": ["By Löwdin's projections, Ge1's p orbital along the axis of Vzz holds 1.17 electrons, and the two across it 0.94 each on average; Ge2's p orbital along the axis of Vzz holds 1.07 electrons, and the two across it 1.11 each on average. These counts move charge from anions to cations, so they compare only between sites with like neighbours, and to about 0.03 electron. In our tests such counts followed large changes of a gradient, but not always those of about 10%.", "The gradient at Ni1 and Ni2 is less sure than the known error says. In our repeats of gradients over 0.3 × 10²¹ V/m² that passed our other checks, our DFT code's and VASP's sizes differed by over a quarter at 17 of 48 sites of Ni and 12 of 44 of Ir, against 4% of all others.", "At Y, Ni1 and Ni2, a coarser mesh of k-points may change the gradient by up to a quarter, or by 0.04 × 10²¹ V/m² where it is small.", "At Ni1 the asymmetry comes out as 0.00, and 61Ni's coupling and highest NQR line as 0.122 and 0.061 MHz. Only Vzz is given as a value, and it shows only that the gradient is near zero, since in a metal so small a one may be mostly the k-mesh's noise.", "The remaining notes are on the crystal's structure and ground state.", "The crystal lies 6 meV per atom above another structure of this formula, one from the Materials Project in space group I4/mmm."]}, "run_times": {"this_property": ["Our DFT code, r²SCAN single point with electric field gradients (10 atoms, 2,352 k-points): 21 s on 16 vCPUs (AMD EPYC).", "Our DFT code, r²SCAN single point with electric field gradients (10 atoms, 1,210 k-points): 45 s on 4 vCPUs (AMD EPYC).", "Our DFT code, r²SCAN single point (10 atoms, 576 k-points): 32 s on 4 vCPUs (AMD EPYC).", "Together these used 11 vCPU-minutes."]}}